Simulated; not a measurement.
{"formula": "Tm3Au3Sb4", "space_group": "I-43d", "property": "phonon spectrum", "method": {"name": "harmonic phonons by finite displacements in r²SCAN", "program": "Our DFT code for the forces and phonopy 4.13 for the interpolation, with our own scripts for the force constants and sums", "known_error": "In our tests of r²SCAN on insulators without moments, the highest optical frequency at Γ, without any longitudinal shift, was typically 1.3% from the measured one (91 crystals) and the entropy at 298 K 1.2% (62), with nine in ten within about 6 and 4%, but one soft polar mode was 30% too low."}, "notes": ["The force constants are from frozen waves at 3 distinct wavevectors, on a superlattice that is at least 16 Å across.", "The LO–TO splitting is from Born charges and ε∞ found by perturbation theory in our DFT code with r²SCAN.", "The sums over the modes are given whether or not the crystal survives to each temperature, and leave out anharmonicity and thermal expansion.", "The sums also lack the part of the 4f electrons that are held in the core.", "An instability between the calculated wavevectors could be missed, as could a weak one to a uniform strain.", "The Debye temperature is that of a Debye spectrum with the same mean frequency, and can lie far from the usual one, which rests on the sound waves.", "The dispersion's lines are in the reciprocal axes of the conventional cell, and run from Γ up to the wave that doubles the primitive cell. A point with * is interpolated, which is least sure for the lowest branches, and can make a real mode imaginary. At ζ = 0 the longitudinal modes have their shift for that direction.", "Our tests of these vibrations against measurement had no crystal with a partly filled 4f shell in the core.", "The values leave out spin–orbit coupling.", "The remaining notes are on the crystal's structure and ground state.", "Tm is calculated as trivalent, with its 4f electrons held in the core, so their moment and levels are left out. Its PAW file is pslibrary's, regenerated with an added f projector that was set by agreement with VASP.", "Tm's empty 4f level may really lie below the conduction band, and narrow the gap.", "The ground state's values with spin–orbit coupling are our DFT code's without it, plus the changes that VASP finds in r²SCAN, since our DFT code can't add it with our PAW files that hold 4f electrons in the core."], "caution": "The crystal's structure or ground state is in some doubt; see the notes after the results.", "structure": {"cell": {"a": 9.811}, "sites": [["Tm", "12a", 0.375, 0, 0.25], ["Au", "12b", 0.875, 0, 0.25], ["Sb", "16c", 0.0885, 0.0885, 0.0885]], "relaxed_in": "r²SCAN", "starting_structure": "a calculated one from the Materials Project"}, "values": {"has_imaginary_modes": false, "highest_frequency_cm-1": 180, "optical_frequencies_at_gamma_cm-1": [49, 49, 49, 50, 50, 50, 57, 57, 57, 61, 67, 67, 67, 68, 68, 73, 73, 87, 87, 87, 87, 87, 87, 96, 97, 97, 97, 98, 98, 98, 104, 104, 104, 109, 117, 117, 117, 119, 119, 119, 139, 146, 146, 146, 146, 146, 146, 151, 151, 155, 155, 155, 170, 170, 170, 180, 180], "frequencies_at_zone_boundary_cm-1": {"N": [37, 37, 40, 40, 48, 48, 50, 50, 58, 58, 61, 61, 65, 65, 67, 67, 68, 68, 75, 75, 83, 83, 86, 86, 90, 90, 93, 93, 96, 96, 98, 98, 99, 99, 103, 103, 109, 109, 120, 120, 122, 122, 127, 127, 142, 142, 145, 145, 148, 148, 152, 152, 153, 153, 165, 165, 174, 174, 178, 178], "H": [42, 42, 42, 42, 50, 50, 50, 50, 50, 50, 58, 58, 76, 76, 76, 76, 76, 76, 82, 82, 82, 82, 82, 82, 82, 82, 93, 93, 93, 93, 98, 98, 98, 98, 98, 98, 116, 116, 116, 116, 116, 116, 126, 126, 144, 144, 144, 144, 148, 148, 148, 148, 148, 148, 174, 174, 174, 174, 174, 174]}, "dispersion_cm-1": {"(ζ, 0, 0)": {"ζ = 0": [0, 0, 0, 49, 49, 50, 50, 50, 51, 57, 57, 58, 61, 67, 67, 67, 68, 68, 73, 73, 87, 87, 87, 87, 87, 87, 96, 97, 97, 98, 98, 98, 99, 104, 104, 109, 111, 117, 117, 117, 119, 119, 123, 139, 146, 146, 146, 146, 146, 146, 151, 151, 155, 155, 155, 170, 170, 171, 180, 180], "ζ = 1/2*": [29, 29, 45, 45, 48, 50, 50, 50, 53, 58, 61, 61, 63, 66, 66, 67, 69, 70, 72, 75, 83, 83, 87, 88, 88, 89, 93, 93, 95, 95, 97, 98, 99, 103, 103, 103, 110, 117, 117, 117, 119, 123, 123, 130, 143, 144, 144, 146, 146, 147, 150, 151, 151, 156, 161, 173, 173, 174, 176, 179], "ζ = 1": [42, 42, 42, 42, 50, 50, 50, 50, 50, 50, 58, 58, 76, 76, 76, 76, 76, 76, 82, 82, 82, 82, 82, 82, 82, 82, 93, 93, 93, 93, 98, 98, 98, 98, 98, 98, 116, 116, 116, 116, 116, 116, 126, 126, 144, 144, 144, 144, 148, 148, 148, 148, 148, 148, 174, 174, 174, 174, 174, 174]}, "(ζ, ζ, 0)": {"ζ = 0": [0, 0, 0, 49, 49, 50, 50, 50, 51, 57, 57, 58, 61, 67, 67, 67, 68, 68, 73, 73, 87, 87, 87, 87, 87, 87, 96, 97, 97, 98, 98, 98, 99, 104, 104, 109, 111, 117, 117, 117, 119, 119, 123, 139, 146, 146, 146, 146, 146, 146, 151, 151, 155, 155, 155, 170, 170, 171, 180, 180], "ζ = 1/4*": [22, 23, 40, 47, 47, 49, 49, 51, 52, 58, 60, 61, 61, 65, 65, 66, 67, 68, 72, 72, 85, 85, 86, 88, 88, 89, 95, 95, 96, 97, 97, 98, 99, 103, 104, 105, 109, 115, 119, 119, 120, 121, 122, 133, 145, 145, 146, 146, 147, 147, 151, 153, 154, 154, 156, 171, 172, 173, 179, 179], "ζ = 1/2": [37, 37, 40, 40, 48, 48, 50, 50, 58, 58, 61, 61, 65, 65, 67, 67, 68, 68, 75, 75, 83, 83, 86, 86, 90, 90, 93, 93, 96, 96, 98, 98, 99, 99, 103, 103, 109, 109, 120, 120, 122, 122, 127, 127, 142, 142, 145, 145, 148, 148, 152, 152, 153, 153, 165, 165, 174, 174, 178, 178]}, "(ζ, ζ, ζ)": {"ζ = 0": [0, 0, 0, 49, 49, 50, 50, 50, 51, 57, 57, 58, 61, 67, 67, 67, 68, 68, 73, 73, 87, 87, 87, 87, 87, 87, 96, 97, 97, 98, 98, 98, 99, 104, 104, 109, 111, 117, 117, 117, 119, 119, 123, 139, 146, 146, 146, 146, 146, 146, 151, 151, 155, 155, 155, 170, 170, 171, 180, 180], "ζ = 1/2*": [34, 34, 44, 44, 44, 44, 49, 49, 58, 58, 58, 58, 66, 66, 69, 69, 69, 69, 76, 76, 86, 86, 86, 86, 92, 92, 92, 92, 93, 93, 95, 95, 102, 102, 102, 102, 112, 112, 112, 112, 128, 128, 128, 128, 139, 139, 148, 148, 148, 148, 149, 149, 155, 155, 169, 169, 169, 169, 179, 179], "ζ = 1": [42, 42, 42, 42, 50, 50, 50, 50, 50, 50, 58, 58, 76, 76, 76, 76, 76, 76, 82, 82, 82, 82, 82, 82, 82, 82, 93, 93, 93, 93, 98, 98, 98, 98, 98, 98, 116, 116, 116, 116, 116, 116, 126, 126, 144, 144, 144, 144, 148, 148, 148, 148, 148, 148, 174, 174, 174, 174, 174, 174]}}, "density_of_states": {"bin_width_cm-1": 10, "percent_of_modes": [0, 0, 1, 2, 7, 8, 10, 5, 9, 13, 6, 5, 6, 1, 11, 6, 2, 7]}, "mean_frequency_cm-1": 102, "mean_frequency_by_element_cm-1": {"Tm": 84, "Au": 90, "Sb": 123}, "debye_temperature_of_the_mean_frequency_K": 195, "widest_gap_cm-1": 0, "zero_point_energy_meV_per_atom": 18.9, "vibrational_free_energy_meV_per_atom": {"50 K": 17, "100 K": 10, "200 K": -20, "298 K": -61, "600 K": -233, "1000 K": -521}, "vibrational_entropy_J_per_K_mol_atoms": {"50 K": 8.1, "100 K": 20.1, "200 K": 35.7, "298 K": 45.3, "600 K": 62.5, "1000 K": 75.2}, "isochoric_heat_capacity_J_per_K_mol_atoms": {"50 K": 13.3, "100 K": 20.6, "200 K": 23.7, "298 K": 24.4, "600 K": 24.8, "1000 K": 24.9}, "isochoric_specific_heat_at_298_K_J_per_g_K": 0.154, "mean_on_site_force_constant_N_per_m": {"Tm": 77, "Au": 117, "Sb": 120}, "rms_displacement_along_one_axis_at_298_K_Å": {"Tm": 0.096, "Au": 0.096, "Sb": 0.084}, "rms_displacement_along_one_axis_at_0_K_Å": {"Tm": 0.037, "Au": 0.035, "Sb": 0.036}}, "ground_state": {"method": "r²SCAN", "program": "our DFT code", "energy_above_hull_meV_per_atom": 0, "magnetic_order_without_4f_moments": "none"}, "notes_on_the_results": {"notes": ["The optical frequencies at Γ are without the shift of the longitudinal modes, which takes none above the highest.", "The zone's boundary is listed only where a wave doubles the cell. The softest mode there has 47% of its kinetic energy on Au, 34% on Tm and 19% on Sb, and moves the atoms mostly across the wavevector. Au moves furthest.", "The spectrum has no gap wider than 6 cm⁻¹.", "The remaining notes are on the crystal's structure and ground state.", "Without spin–orbit coupling, a narrow gap in r²SCAN of a compound of Sb, Te, Hg or Tl can be too wide as well as too narrow."]}, "run_times": {"this_property": ["Our DFT code, r²SCAN single point (20 atoms, 6×6×6 k-mesh): 58 s on 4 vCPUs (AMD EPYC).", "Our DFT code, r²SCAN single point, 24 runs: from 78 s (20 atoms, 6×6×6 k-mesh) to 6.4 min (40 atoms, 108 k-points) on 16 vCPUs (AMD EPYC), summing to 99 min.", "Our DFT code, r²SCAN DFPT permittivity and Born charges with their ground state (20 atoms, 4×4×4 k-mesh, 8×8×8 k-mesh for the field's response in a reduced basis): 6.8 min on 16 vCPUs (AMD EPYC).", "phonopy, phonon spectrum and thermal properties from given force constants (20 atoms): 3 s on 4 vCPUs (AMD EPYC).", "phonopy, phonon density of states from given force constants (20 atoms): 2 s on 4 vCPUs (AMD EPYC).", "phonopy, phonon dispersion from given force constants (20 atoms): 2 s on 4 vCPUs (AMD EPYC).", "Together these used 28 vCPU-hours."]}}